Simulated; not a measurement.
{"formula": "C12H20O2", "space_group": "P2_1", "property": "spin–orbit splittings at the band edges", "method": {"name": "r²SCAN with spin–orbit coupling", "program": "dft", "known_error": "In our tests on 11 semiconductors with no atom heavier than tellurium, r²SCAN's split-off energies were typically 5% under the measured ones (in Carrier and Wei, arXiv:cond-mat/0403409), while its gaps are usually too narrow, and its spin splittings have had only one test against measurement (Sakano et al., arXiv:1205.3005)."}, "notes": ["The bands, and so the gap, were made self-consistent with spin–orbit coupling, with no atom moved.", "Coordinates of k are in the reciprocal axes of the conventional cell.", "The remaining notes are on the crystal's structure and ground state.", "In a crystal of molecules, the gap in r²SCAN+rVV10 was typically 35 to 45% narrower than by G₀W₀ in our tests."], "caution": "The crystal's structure or ground state is in some doubt; see the notes after the results.", "values": {"r²SCAN_gap_without_the_coupling_eV": 4.84, "r²SCAN_gap_with_the_coupling_eV": 4.84, "valence_top_at": "zone-boundary point k = (0.5, 0, 0)", "conduction_bottom_at": "near k = (0.37, 0, −0.29)", "valence_spin_splitting_meV": 0, "valence_spin_splitting_coefficient_α_eV_Å": "under 0.05", "conduction_spin_splitting_meV": 0}, "structure": {"cell": {"a": 6.979, "b": 7.077, "c": 10.882, "beta": 99.22}, "sites": [["C", "2a", 0.0347, 0.0482, 0.3617], ["C", "2a", 0.0098, 0.4486, 0.7432], ["C", "2a", 0.1063, 0.7799, 0.2296], ["C", "2a", 0.0834, 0.709, 0.6021], ["C", "2a", 0.1828, 0.5, 0.8395], ["C", "2a", 0.2677, 0.6946, 0.8187], ["C", "2a", 0.2871, 0.7151, 0.6802], ["C", "2a", 0.3308, 0.0771, 0.6888], ["C", "2a", 0.3732, 0.1091, 0.1156], ["C", "2a", 0.3986, 0.8881, 0.6509], ["C", "2a", 0.4499, 0.3722, 0.4094], ["C", "2a", 0.4567, 0.7284, 0.9088], ["H", "2a", 0.0072, 0.8432, 0.6105], ["H", "2a", -0.0199, 0.1503, 0.7734], ["H", "2a", 0.0972, 0.0761, 0.0309], ["H", "2a", 0.0959, 0.6975, 0.5032], ["H", "2a", 0.1627, 1.0081, 0.4273], ["H", "2a", 0.1532, 0.7883, 0.1387], ["H", "2a", 0.1612, 0.7992, 0.8402], ["H", "2a", 0.2345, 0.7633, 0.3006], ["H", "2a", 0.1894, 0.1146, 0.6354], ["H", "2a", 0.1563, 0.3664, 0.993], ["H", "2a", 0.313, 0.0791, 0.7868], ["H", "2a", 0.295, 0.3916, 0.838], ["H", "2a", 0.3277, 0.1476, 0.2039], ["H", "2a", 0.3661, 0.5908, 0.6541], ["H", "2a", 0.412, -0.0409, 0.1197], ["H", "2a", 0.3697, 0.4953, 0.4321], ["H", "2a", 0.401, 0.2354, 0.4368], ["H", "2a", 0.4328, 0.1882, 0.6735], ["H", "2a", 0.4297, 0.6981, 1.0032], ["H", "2a", 0.498, 0.8774, 0.907], ["O", "2a", 0.1305, 0.497, 0.9618], ["O", "2a", 0.2172, 0.1396, 0.015]], "relaxed_in": "r²SCAN+rVV10", "starting_structure": "a measured one from the Crystallography Open Database"}, "ground_state": {"method": "r²SCAN+rVV10", "program": "dft", "energy_above_hull_meV_per_atom": 131, "magnetic_order": "none"}, "notes_on_the_results": {"notes": ["Without the coupling, the valence edge at the zone-boundary point k = (0.5, 0, 0) has three levels within 276 meV. With it, the second pair of levels there lies 60 meV lower than the first, and the third 276 meV lower. The closest fit to one threefold level has a split-off energy of under 1 meV. That doesn't count as a value, since unrelated levels can fit so small an energy by chance.", "Without the coupling, the conduction edge isn't a threefold level that lies clear of the other bands, so it gets no split-off energy.", "Spins at the valence edge: the band's two branches lie within 1 meV of each other. Near the zone-boundary point k = (0.5, 0, 0) they have no splitting that is linear in k, or one with a coefficient under 0.05 eV Å.", "Spins at the conduction edge: the band's two branches lie within 1 meV of each other. The edge lies 0.153 Å⁻¹ from the zone-boundary point k = (0.5, 0, −0.5), where time reversal makes them meet, and 21 meV lower than the band there. That is more than the splitting, so the edge has been moved by something else, and no linear coefficient describes it.", "The remaining notes are on the crystal's structure and ground state.", "The crystal's relaxation moved far from the starting structure.", "Its volume ends 11% smaller and its cell's c ends 16% shorter than in the measured structure from which it began. The calculation leaves out thermal and zero-point expansion.", "Another structure of this formula, a measured one (COD 2206542) in space group P2_12_12_1, made of separate C₆H₁₀O molecules, lies 31 meV per atom below the crystal."]}, "run_times": {"this_property": ["r²SCAN single point, 2 runs (68 atoms): 16 s (24 k-points) and 31 s (90 k-points) on 16 vCPUs (Intel Xeon).", "r²SCAN single point with band energies, 3 runs (68 atoms, 24 k-points): from 27 s (bands at 11 k-points) to 46 s (bands at 76 k-points) on 16 vCPUs (Intel Xeon), summing to 1.9 min.", "r²SCAN+SOC single point with band energies (68 atoms, 24 k-points, with a search for the band edges over many further k-points): 4.5 min on 16 vCPUs (Intel Xeon).", "Together these used 1.9 vCPU-hours."]}}